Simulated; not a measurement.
{"formula": "Ba2TiO4", "space_group": "I4/mmm", "property": "phonon spectrum", "method": {"name": "harmonic phonons by finite displacements in r²SCAN", "program": "Our DFT code for the forces and phonopy 4.13 for the interpolation, with our own scripts for the force constants and sums", "known_error": "In our tests of r²SCAN, 11 of 136 crystals with a measured structure had an imaginary mode, and in 7 crystals whose lowest mode was at 20i to 73i cm⁻¹, VASP's lay within 9 cm⁻¹ of it."}, "notes": ["The force constants are from frozen waves at 10 distinct wavevectors, on a superlattice that is at least 11 Å across.", "The LO–TO splitting is from Born charges and ε∞ found by perturbation theory in our DFT code with r²SCAN.", "The optical frequencies at Γ are without the shift of the longitudinal modes.", "The zone's boundary is listed only where a wave doubles the cell.", "The dispersion's lines are in the reciprocal axes of the conventional cell, and run from Γ up to the wave that doubles the primitive cell. A point with * is interpolated, which is least sure for the lowest branches, and can make a real mode imaginary. At ζ = 0 the longitudinal modes have their shift for that direction.", "A negative frequency is an imaginary one.", "Wavevectors q are in the reciprocal axes of the conventional cell.", "The remaining notes are on the crystal's structure and ground state.", "The gap in r²SCAN is typically 20 to 30% too narrow, by our tests."], "caution": "Some of these results are doubtful; see the notes after them.", "values": {"has_imaginary_modes": true, "most_imaginary_frequency_cm-1": -126, "most_imaginary_at": "q = (0, 0, 1)", "highest_frequency_cm-1": 724, "optical_frequencies_at_gamma_cm-1": [-126, -126, 99, 99, 153, 165, 165, 183, 254, 254, 278, 278, 332, 354, 470, 470, 476, 519], "highest_longitudinal_frequency_at_gamma_cm-1": 624, "frequencies_at_zone_boundary_cm-1": {"q = (0, 0, 1)": [-126, -126, 49, 49, 86, 86, 99, 139, 163, 163, 204, 264, 264, 274, 274, 331, 430, 470, 470, 565, 596], "q = (1/2, 0, 1/2)": [-97, 85, 90, 91, 103, 111, 150, 193, 203, 217, 274, 297, 299, 343, 375, 400, 408, 427, 463, 511, 671], "q = (1/2, 1/2, 0)": [97, 108, 113, 119, 127, 127, 169, 196, 197, 232, 247, 297, 364, 384, 410, 410, 418, 418, 418, 462, 724]}, "dispersion_cm-1": {"(ζ, 0, 0)": {"ζ = 0": [-126, 0, 0, 0, 99, 99, 153, 157, 165, 183, 251, 254, 278, 278, 332, 354, 456, 470, 476, 519, 593], "ζ = 1/4*": [-93, 63, 69, 96, 97, 104, 126, 176, 182, 234, 248, 277, 291, 292, 351, 374, 440, 460, 466, 498, 655], "ζ = 1/2": [-97, 85, 90, 91, 106, 111, 148, 193, 199, 219, 279, 298, 299, 343, 368, 404, 408, 427, 465, 509, 671], "ζ = 3/4*": [-73, 67, 86, 86, 86, 121, 134, 177, 187, 223, 253, 274, 282, 298, 323, 368, 419, 460, 470, 524, 646], "ζ = 1": [-126, -126, 49, 49, 86, 86, 99, 139, 163, 163, 204, 264, 264, 274, 274, 331, 430, 470, 470, 565, 596]}, "(ζ, ζ, 0)": {"ζ = 0": [-126, 0, 0, 0, 99, 99, 153, 157, 165, 183, 251, 254, 278, 278, 332, 354, 456, 470, 476, 519, 593], "ζ = 1/8*": [37, 42, 80, 94, 94, 105, 127, 181, 182, 199, 253, 255, 280, 292, 351, 356, 449, 468, 470, 496, 632], "ζ = 1/4": [72, 80, 93, 99, 116, 134, 182, 198, 220, 246, 250, 271, 302, 330, 348, 385, 424, 455, 457, 485, 683], "ζ = 3/8*": [90, 103, 104, 106, 124, 137, 181, 202, 213, 228, 258, 296, 354, 369, 379, 402, 403, 429, 441, 474, 714], "ζ = 1/2": [97, 108, 113, 119, 127, 127, 169, 196, 197, 232, 247, 297, 364, 384, 410, 410, 418, 418, 418, 462, 724]}, "(0, 0, ζ)": {"ζ = 0": [-126, -126, 0, 0, 0, 99, 99, 153, 165, 165, 221, 254, 254, 278, 278, 332, 466, 470, 470, 519, 624], "ζ = 1/4*": [-126, -126, 16, 16, 34, 98, 98, 151, 165, 165, 219, 255, 255, 278, 278, 332, 459, 470, 470, 526, 621], "ζ = 1/2": [-126, -126, 32, 32, 64, 94, 94, 147, 164, 164, 214, 258, 258, 277, 277, 332, 446, 470, 470, 541, 613], "ζ = 3/4*": [-126, -126, 44, 44, 89, 89, 89, 142, 163, 163, 207, 261, 261, 275, 275, 331, 434, 470, 470, 557, 603], "ζ = 1": [-126, -126, 49, 49, 86, 86, 99, 139, 163, 163, 204, 264, 264, 274, 274, 331, 430, 470, 470, 565, 596]}}, "density_of_states": {"bin_width_cm-1": 40, "percent_of_modes": [0, 4, 19, 6, 9, 7, 9, 7, 5, 7, 8, 8, 3, 1, 0, 1, 2, 2, 0], "percent_imaginary": 1.5}, "mean_frequency_cm-1": null, "zero_point_energy_meV_per_atom": null, "vibrational_entropy_J_per_K_mol_atoms": null, "isochoric_heat_capacity_J_per_K_mol_atoms": null}, "structure": {"cell": {"a": 4.006, "c": 13.346}, "sites": [["Ba", "4e", 0, 0, 0.3554], ["Ti", "2a", 0, 0, 0], ["O", "4c", 0, 0.5, 0], ["O", "4e", 0, 0, 0.1478]], "relaxed_in": "r²SCAN", "starting_structure": "a calculated one from the Alexandria database"}, "ground_state": {"method": "r²SCAN", "program": "our DFT code", "energy_above_hull_meV_per_atom": 15, "magnetic_order": "none"}, "notes_on_the_results": {"notes": ["There are imaginary modes at 5 of the 10 wavevectors that were calculated. The lowest calculated mode is 126i cm⁻¹ at the zone-boundary point q = (0, 0, 1). It has 50% of its kinetic energy on O and 49% on Ti, and moves the atoms mostly perpendicular to c. So the crystal would distort at 0 K, unless zero-point motion prevents it. Heat can make such a structure stable, which harmonic phonons can't show.", "The sums over the modes don't count as values, since they need every mode to be real. With every imaginary mode, which is 1.5% of all, taken as a real one of the same size, the sums over the zone give a mean frequency of 274 cm⁻¹, a zero-point energy of 51.0 meV per atom, and at 298 K an entropy of 25.1 and a heat capacity of 21.0 J/(K·mol of atoms). The lowest gap in the spectrum runs from 578 to 585 cm⁻¹.", "The remaining notes are on the crystal's structure and ground state.", "The crystal lies 15 meV per atom above another structure of this formula, a measured one (COD 2107242) in space group P2_1/c."]}, "run_times": {"this_property": ["Our DFT code, r²SCAN single point, 9 runs (7 atoms, 256 k-points): 11 to 26 s each on 4 vCPUs (AMD EPYC), summing to 3.0 min.", "Our DFT code, r²SCAN single point, 40 runs: from 11 s (14 atoms, 128 k-points) to 43 s (28 atoms, 64 k-points) on 16 vCPUs (AMD EPYC), summing to 16 min.", "Our DFT code, r²SCAN DFPT permittivity and Born charges with their ground state (7 atoms, 147 k-points, further k-points of its own for the field's response): 15 s on 4 vCPUs (AMD EPYC).", "phonopy, phonon spectrum and thermal properties from given force constants (7 atoms): 2 s on 4 vCPUs (AMD EPYC).", "phonopy, phonon density of states from given force constants (7 atoms): 2 s on 4 vCPUs (AMD EPYC).", "phonopy, phonon dispersion from given force constants (7 atoms): 2 s on 4 vCPUs (AMD EPYC).", "Together these used 4.4 vCPU-hours."]}}